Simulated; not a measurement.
{"formula": "Ag2ZrBr6", "space_group": "R-3", "property": "one free layer's structure and bands, and the energy to peel it off the crystal", "method": {"name": "r²SCAN+rVV10, with HSE06 for the gap that is marked so", "program": "dft", "known_error": "In our tests its exfoliation energies lay within the wide scatter of measurements for three crystals and 35% under the one measurement for a fourth, the gaps of 11 monolayers were on average a fifth narrower than tunnelling spectra give on a substrate (which itself narrows them), and the ionisation energies of three dichalcogenides were within 0.15 eV of the usual values on a substrate, so that with the narrow gaps their affinities came out 0.4 to 0.6 eV too large, while wide-gap BN's ionisation energy was 1.5 eV too small. Those tests were all without HSE06."}, "notes": ["The layer's values leave out spin–orbit coupling.", "The shortest contact between the crystal's layers is Br–Br.", "The layer was relaxed with about 14 Å of vacuum between its images, keeping its symmetry, and wasn't tested for distortions or unstable vibrations. Its cell is converged to about 0.3% by its stress, with any steps made between relaxations in fixed cells.", "The space group and the ground state are the bulk crystal's, as are the sizes of the errors in the later notes, though their warnings about the method hold for the layer too.", "The remaining notes are on the crystal's structure and ground state.", "r²SCAN+rVV10 puts Cu's and Ag's filled d levels too high, so such a compound's gap is typically 1 to 2 eV too narrow, and can close."], "caution": "Some of these results are doubtful; see the notes after them.", "structure": {"free_layer": {"layer_group_in_its_standard_setting": "p-31m", "cell": {"a": 6.901, "b": 6.901, "gamma": 120.0}, "columns": ["element", "x", "y", "height_Å"], "atoms": [["Ag", 0.3333, 0.6667, 0.0], ["Ag", 0.6667, 0.3333, 0.0], ["Zr", 0.0, 0.0, 0.0], ["Br", 0.0, 0.6916, -1.576], ["Br", 0.3084, 0.3084, -1.576], ["Br", 0.6916, 0.0, -1.576], ["Br", 0.0, 0.3084, 1.576], ["Br", 0.3084, 0.0, 1.576], ["Br", 0.6916, 0.6916, 1.576]], "relaxed_in": "r²SCAN+rVV10"}, "bulk_crystal": {"cell": {"a": 6.901, "c": 18.533}, "sites": [["Ag", "6c", 0, 0, 0.3193], ["Zr", "3a", 0, 0, 0], ["Br", "18f", 0.0181, 0.3177, 0.0845]], "relaxed_in": "r²SCAN+rVV10", "starting_structure": "a calculated one, made by putting other elements into a structure from the Materials Project or the Crystallography Open Database and relaxing it with the learned potential PET-OMat"}}, "values": {"exfoliation_energy_meV_per_Å2": 13.3, "exfoliation_energy_meV_per_atom": 61, "layer_band_gap_eV": 2.03, "layer_gap_is_direct": false, "layer_least_direct_gap_eV": 2.15, "layer_valence_top_at": "a point 0.5 of the way from Γ to K", "layer_conduction_bottom_at": "M", "layer_band_gap_hse06_eV": 2.93, "layer_ionisation_energy_eV": 6.62, "layer_electron_affinity_eV": 4.59, "layer_magnetic_order": "none", "layer_thickness_between_outermost_nuclei_Å": 3.15, "layer_strain_when_freed_percent": 0.0, "layer_spacing_in_the_crystal_Å": 6.18, "shortest_contact_between_layers_Å": 3.82}, "ground_state": {"method": "r²SCAN+rVV10", "program": "dft", "energy_above_hull_meV_per_atom": 6, "magnetic_order": "none"}, "notes_on_the_results": {"notes": ["Where the edges lie is less sure than the gap, since other valleys may come close.", "In HSE06, by the DFT code, at the same positions and without spin–orbit coupling, the layer's gap is 2.93 eV, indirect by 0.12 eV. The crystal's gap in HSE06 is 2.94 eV."]}, "run_times": {"this_property": ["r²SCAN+rVV10 single point, 11 runs (9 atoms): from 5 s to 17 s (both of those: 80 k-points) on 4 vCPUs, summing to 1.8 min.", "r²SCAN+rVV10 relaxation in a fixed cell (9 atoms, 16 k-points, cell with vacuum, 6 steps): 15 s on 4 vCPUs (AMD EPYC).", "r²SCAN+rVV10 single point with band energies, 2 runs (9 atoms, 16 k-points, cell with vacuum): 11 s (bands at 29 k-points) and 12 s (bands at 62 k-points) on 16 vCPUs (AMD EPYC).", "HSE06 single point with band energies (9 atoms, 32 k-points, bands at 3 k-points, cell with vacuum): 27 s on 32 vCPUs (AMD EPYC).", "HSE06 single point with band energies (9 atoms, 50 k-points, bands at 5 k-points): 11 s on 16 vCPUs (AMD EPYC).", "Together these used 32 vCPU-minutes."]}}